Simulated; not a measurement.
{"series": "Ions by the loss of I from MF2I2, in the gas", "what_changes": "the central atom, M", "about": "These values are gathered from the members' own records, and the series may have further members that aren't given here. A pair of members is compared in the methods that have both. The methods disagree on it if two put it in opposite orders, each by more than any stated margin, and it's otherwise too close to tell if one is within that margin. Signs are counted likewise. A percentage is null where the mean size is within the margin. Agreement between methods doesn't show that they're right.", "quantities": [{"quantity": "the threshold at 0 K of dissociative attachment, with the electron on what is lost, in eV", "methods_and_checks": ["A threshold is the least energy that an electron has to bring for the parts at rest, with no barrier or resonance calculated, and a negative one means that the step gives out energy. Single points in PySCF, in a triple-zeta basis with diffuse functions (quadruple zeta for CCSD(T)), on ωB97X-D3(BJ) structures, with a shared spin–orbit shift and, unless the value is vertical, zero-point energy. A member may never have been made. Each ion has the lowest form that any start reached. Other isomers weren't searched for, and may lie lower. Thresholds of attachment aren't checked against measurements."], "members": [{"member": "e⁻ + CF2I2 → CF2I + I⁻", "ωB97M-V": -0.96, "PBE0-D3(BJ)": -1.02, "r²SCAN-D4": -1.13, "B2GP-PLYP-D3(BJ)": -0.95, "CCSD(T)": -0.96}, {"member": "e⁻ + SiF2I2 → SiF2I + I⁻", "ωB97M-V": 0.23, "PBE0-D3(BJ)": 0.17, "r²SCAN-D4": 0.08, "B2GP-PLYP-D3(BJ)": 0.23, "CCSD(T)": 0.2}, {"member": "e⁻ + GeF2I2 → GeF2I + I⁻", "ωB97M-V": -0.51, "PBE0-D3(BJ)": -0.44, "r²SCAN-D4": -0.53, "B2GP-PLYP-D3(BJ)": -0.35, "CCSD(T)": -0.39}], "agreement": {"margin": 0.05, "all methods": {"on_each_member's_sign": {"agree": 3, "disagree": 0}, "on_each_pair's_order": {"agree": 3, "disagree": 0}}, "PBE0-D3(BJ) against ωB97M-V": {"on_each_member's_sign": {"agree": 3, "disagree": 0}, "on_each_pair's_order": {"agree": 3, "disagree": 0}, "mean_difference": -0.0167, "mean_absolute_difference_as_percent_of_the_mean_size": 11.2, "mean_absolute_difference_in_changes_between_members_as_percent_of_their_mean_size": 10.9}, "r²SCAN-D4 against ωB97M-V": {"on_each_member's_sign": {"agree": 3, "disagree": 0}, "on_each_pair's_order": {"agree": 3, "disagree": 0}, "mean_difference": -0.113, "mean_absolute_difference_as_percent_of_the_mean_size": 20.0, "mean_absolute_difference_in_changes_between_members_as_percent_of_their_mean_size": 12.6}, "B2GP-PLYP-D3(BJ) against ωB97M-V": {"on_each_member's_sign": {"agree": 3, "disagree": 0}, "on_each_pair's_order": {"agree": 3, "disagree": 0}, "mean_difference": 0.0567, "mean_absolute_difference_as_percent_of_the_mean_size": 10.0, "mean_absolute_difference_in_changes_between_members_as_percent_of_their_mean_size": 13.4}, "CCSD(T) against ωB97M-V": {"on_each_member's_sign": {"agree": 3, "disagree": 0}, "on_each_pair's_order": {"agree": 3, "disagree": 0}, "mean_difference": 0.03, "mean_absolute_difference_as_percent_of_the_mean_size": 8.8, "mean_absolute_difference_in_changes_between_members_as_percent_of_their_mean_size": 12.6}}}, {"quantity": "the threshold at 0 K of dissociative ionisation, in eV", "methods_and_checks": ["A threshold is the least energy that an electron has to bring for the parts at rest, with no barrier or resonance calculated, and a negative one means that the step gives out energy. Single points in PySCF, in a triple-zeta basis with diffuse functions (quadruple zeta for CCSD(T)), on ωB97X-D3(BJ) structures, with a shared spin–orbit shift and, unless the value is vertical, zero-point energy. A member may never have been made. Each ion has the lowest form that any start reached. Other isomers weren't searched for, and may lie lower. The check that follows covers only the members that are marked as within it. On 16 measured thresholds of dissociative ionisation (of halomethanes, three hydrides and three carbonyls), ωB97M-V is off by a mean of 0.25 eV (2.1%), which passes the limit of 3% that was set beforehand, as do its trends."], "members": [{"member": "e⁻ + CF2I2 → CF2I⁺ + I + 2 e⁻", "note": "It's within the check.", "ωB97M-V": 9.99, "PBE0-D3(BJ)": 10.09, "r²SCAN-D4": 10.04, "B2GP-PLYP-D3(BJ)": 10.04, "CCSD(T)": 10.05}, {"member": "e⁻ + SiF2I2 → SiF2I⁺ + I + 2 e⁻", "ωB97M-V": 11.21, "PBE0-D3(BJ)": 11.37, "r²SCAN-D4": 11.34, "B2GP-PLYP-D3(BJ)": 11.24, "CCSD(T)": 11.21}], "agreement": {"margin": 0.05, "all methods": {"on_each_member's_sign": {"agree": 2, "disagree": 0}, "on_each_pair's_order": {"agree": 1, "disagree": 0}}, "PBE0-D3(BJ) against ωB97M-V": {"on_each_member's_sign": {"agree": 2, "disagree": 0}, "on_each_pair's_order": {"agree": 1, "disagree": 0}, "mean_difference": 0.13, "mean_absolute_difference_as_percent_of_the_mean_size": 1.2, "mean_absolute_difference_in_changes_between_members_as_percent_of_their_mean_size": 4.9}, "r²SCAN-D4 against ωB97M-V": {"on_each_member's_sign": {"agree": 2, "disagree": 0}, "on_each_pair's_order": {"agree": 1, "disagree": 0}, "mean_difference": 0.09, "mean_absolute_difference_as_percent_of_the_mean_size": 0.8, "mean_absolute_difference_in_changes_between_members_as_percent_of_their_mean_size": 6.6}, "B2GP-PLYP-D3(BJ) against ωB97M-V": {"on_each_member's_sign": {"agree": 2, "disagree": 0}, "on_each_pair's_order": {"agree": 1, "disagree": 0}, "mean_difference": 0.04, "mean_absolute_difference_as_percent_of_the_mean_size": 0.4, "mean_absolute_difference_in_changes_between_members_as_percent_of_their_mean_size": 1.6}, "CCSD(T) against ωB97M-V": {"on_each_member's_sign": {"agree": 2, "disagree": 0}, "on_each_pair's_order": {"agree": 1, "disagree": 0}, "mean_difference": 0.03, "mean_absolute_difference_as_percent_of_the_mean_size": 0.3, "mean_absolute_difference_in_changes_between_members_as_percent_of_their_mean_size": 4.9}}}, {"quantity": "the threshold at 0 K of dissociative attachment, with the electron on what remains, in eV", "methods_and_checks": ["A threshold is the least energy that an electron has to bring for the parts at rest, with no barrier or resonance calculated, and a negative one means that the step gives out energy. Single points in PySCF, in a triple-zeta basis with diffuse functions (quadruple zeta for CCSD(T)), on ωB97X-D3(BJ) structures, with a shared spin–orbit shift and, unless the value is vertical, zero-point energy. A member may never have been made. Each ion has the lowest form that any start reached. Other isomers weren't searched for, and may lie lower. Thresholds of attachment aren't checked against measurements."], "members": [{"member": "e⁻ + CF2I2 → CF2I⁻ + I", "ωB97M-V": -0.58, "PBE0-D3(BJ)": -0.31, "r²SCAN-D4": -0.43, "B2GP-PLYP-D3(BJ)": -0.41, "CCSD(T)": -0.51}, {"member": "e⁻ + SiF2I2 → SiF2I⁻ + I", "ωB97M-V": 0.15, "PBE0-D3(BJ)": 0.38, "r²SCAN-D4": 0.42, "B2GP-PLYP-D3(BJ)": 0.35, "CCSD(T)": 0.27}], "agreement": {"margin": 0.05, "all methods": {"on_each_member's_sign": {"agree": 2, "disagree": 0}, "on_each_pair's_order": {"agree": 1, "disagree": 0}}, "PBE0-D3(BJ) against ωB97M-V": {"on_each_member's_sign": {"agree": 2, "disagree": 0}, "on_each_pair's_order": {"agree": 1, "disagree": 0}, "mean_difference": 0.25, "mean_absolute_difference_as_percent_of_the_mean_size": 68.5, "mean_absolute_difference_in_changes_between_members_as_percent_of_their_mean_size": 5.5}, "r²SCAN-D4 against ωB97M-V": {"on_each_member's_sign": {"agree": 2, "disagree": 0}, "on_each_pair's_order": {"agree": 1, "disagree": 0}, "mean_difference": 0.21, "mean_absolute_difference_as_percent_of_the_mean_size": 57.5, "mean_absolute_difference_in_changes_between_members_as_percent_of_their_mean_size": 16.4}, "B2GP-PLYP-D3(BJ) against ωB97M-V": {"on_each_member's_sign": {"agree": 2, "disagree": 0}, "on_each_pair's_order": {"agree": 1, "disagree": 0}, "mean_difference": 0.185, "mean_absolute_difference_as_percent_of_the_mean_size": 50.7, "mean_absolute_difference_in_changes_between_members_as_percent_of_their_mean_size": 4.1}, "CCSD(T) against ωB97M-V": {"on_each_member's_sign": {"agree": 2, "disagree": 0}, "on_each_pair's_order": {"agree": 1, "disagree": 0}, "mean_difference": 0.095, "mean_absolute_difference_as_percent_of_the_mean_size": 26.0, "mean_absolute_difference_in_changes_between_members_as_percent_of_their_mean_size": 6.8}}}]}